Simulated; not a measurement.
{"formula": "K2ZrW3O12", "space_group": "R-3m", "property": "spin–orbit splittings at the band edges", "method": {"name": "r²SCAN with spin–orbit coupling", "program": "dft", "known_error": "In our tests on 11 semiconductors with no atom heavier than tellurium, r²SCAN's split-off energies were typically 5% under the measured ones (in Carrier and Wei, arXiv:cond-mat/0403409), while its gaps are usually too narrow, and its spin splittings have had only one test against measurement (Sakano et al., arXiv:1205.3005)."}, "notes": ["The bands, and so the gap, were made self-consistent with spin–orbit coupling, with no atom moved.", "The crystal has an inversion, which with time reversal keeps every level twofold, so no band's spins are split.", "Coordinates of k are in the reciprocal axes of the conventional cell.", "The remaining notes are on the crystal's structure and ground state.", "In a wide-gap oxide of Ti, V, Nb, Ta, Mo or W, the gap in r²SCAN is typically 0 to 15% below the measured edge of absorption, by our tests.", "With spin–orbit coupling a gap in r²SCAN is usually too narrow, so it needn't be nearer the real one than the gap without."], "structure": {"cell": {"a": 7.322, "c": 18.285}, "sites": [["K", "6c", 0, 0, 0.3388], ["Zr", "3a", 0, 0, 0], ["W", "9d", 0.5, 0, 0.5], ["O", "18h", 0.1215, 0.8785, 0.184], ["O", "18h", 0.1336, 0.8664, 0.9336]], "relaxed_in": "r²SCAN", "starting_structure": "a calculated one from the Alexandria database"}, "values": {"r²SCAN_gap_without_the_coupling_eV": 3.06, "r²SCAN_gap_with_the_coupling_eV": 2.89, "valence_top_at": "near k = (0.27, 0, 1.46)", "conduction_bottom_at": "Γ", "valence_spin_splitting_meV": 0, "valence_spin_splitting_coefficient_α_eV_Å": 0, "conduction_spin_splitting_meV": 0, "conduction_spin_splitting_coefficient_α_eV_Å": 0}, "ground_state": {"method": "r²SCAN", "program": "dft", "energy_above_hull_meV_per_atom": 42, "magnetic_order": "none"}, "notes_on_the_results": {"notes": ["Without the coupling, neither edge is a threefold level that lies clear of the other bands, so no split-off energy is given."]}, "run_times": {"this_property": ["r²SCAN+SOC single point with band energies (18 atoms, 50 k-points, with a search for the band edges over many further k-points): 19 s on 16 vCPUs (AMD EPYC)."]}}